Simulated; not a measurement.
{"material": "amorphous SiO₂/largely crystalline HfO₂ with an oxide layer of 75% Dy and 25% Ge", "family": "dipole layers between amorphous silica and largely crystalline hafnia", "design": {"dopant": "Ge", "codopant": "Dy", "share": 75}, "added_cations_1e14_per_cm2": {"Dy": 5.44, "Ge": 1.81}, "method": "Learned potentials made this structure. NEP89 quenched the two films, and PET-MAD relaxed them, and then, with every mass set to 25 u, melted the middle of the stack at 5000 K, held it at 3200 K for 4.5 ps, cooled it to 1400 K in 9 ps and then to 100 K, and relaxed it. r²SCAN in our DFT code at 500 eV (PAW, Γ point, dipole correction) then relaxed it for up to 12 steps, towards 0.12 eV/Å. Atoms tagged 0 stayed where the potentials put them, and those tagged 2 moved as one body. The undoped stacks' and crystalline oxides' values were calculated beforehand in our DFT code, with the same PAW files. A threshold shift is the vacuum step of a blank, which is the same stack with a layer of HfO₂, less this stack's. The learned potential is poor for open 4f shells, so it melted Y in place of Dy, and only the DFT relaxation tells the two apart. There Dy is trivalent, with its 4f electrons held in the core, so their levels are left out of the gap.", "check_against_measurements": "This method missed its check: for six elements, differences between mean shifts were 0.32 V off, where 0.25 was allowed and predicting no change gives 0.44. That supports a large change's direction, and not its size. The other quantities are unchecked. Measured with Dy alone, in other stacks: about −0.25 V from a 1 nm cap, of which an unknown share reached the interface (Van Elshocht et al., Journal of Vacuum Science and Technology B 27, 209, 2009). No measured shift was compared for Ge.", "limits": "There is no silicon channel, gate metal or fixed charge, and the layer was put at the interface by hand. The potentials have no explicit long-range electrostatics. PET-MAD's energies favour large dipoles more than r²SCAN's do, so it probably exaggerates differences between layers. The slab's free faces can set its gap. The melt's height is fixed by an assumed volume for each oxide, which the added thickness mostly repeats.", "note": "This is one small glass. Its step scatters from glass to glass by 0.6 to 1.2 V, depending on the layer, so only the mean of many is a prediction. A state's shares are as our DFT code divides it among the atoms, and another division would give other shares.", "caution": "Some of these results are doubtful; see the notes after them.", "zero_of_the_shifts": "The blank only adds HfO₂ to HfO₂, which should shift nothing, yet its vacuum step lies 0.26 ± 0.05 V from that of the stack with no layer, for an unknown cause. So the zero of these shifts is unsure by about that much, and those from the blank were mostly more negative than the measured ones.", "threshold_shift_of_all_cells_V": {"mean": -0.312, "standard_error": 0.073, "cells": 125, "mean_from_the_stack_with_no_layer": -0.043}, "r2SCAN": {"vacuum_step_hafnia_less_silica_eV": -1.625, "slab_gap_eV": 2.943, "highest_filled_state_shares": {"O": 0.95, "Si": 0.01, "Hf": 0.03, "Dy": 0.01, "Ge": 0.0}, "lowest_empty_state_shares": {"O": 0.47, "Si": 0.0, "Hf": 0.06, "Dy": 0.02, "Ge": 0.44}, "threshold_shift_V": -0.298, "largest_force_left_eV_per_angstrom": 0.104, "dopants": {"Dy": {"effective_coordination_number": 5.76, "oxygen_bond_angstrom": 2.299, "share_of_its_oxygens_on_Si": 0.38, "share_of_its_oxygens_on_Hf": 0.58}, "Ge": {"effective_coordination_number": 4.41, "oxygen_bond_angstrom": 1.799, "share_of_its_oxygens_on_Si": 0.0, "share_of_its_oxygens_on_Hf": 0.78}}, "Si_O_Si_bridges": 46, "oxygens_on_one_Si": 5, "O_O_bonds": 0}, "structure_from_the_learned_potentials": {"cell_angstrom": [10.5, 10.5, 29.0], "elements": "O O O O O Si O Si O O O O Si O Si O Si O Si O O O O Si O Si Si Si O Si O O O Si O Si Si O Si Si O O Si O O Si O Si O O O O O O O Si Si O O O O Si O O O O O O Si O O Si O O O O Hf O Hf Hf Hf Hf O O O O O O O Hf O O O O O O Hf O Hf Hf O O O O O O Hf O O O O Hf O Hf O O O Hf O Hf O O O O Hf O O O O O Hf Hf Hf O O Hf Hf O O Hf O Hf Hf Hf O O Dy Ge Dy O Dy O O Ge O O O O O Dy O O O Dy Dy", "tags": "111010001010100110011111111010010001111111010010001100111010000001000010112111222221212221211121221211112122112121212222221122122212111112112112111111111111111111111", "positions_angstrom": [[4.194, 1.839, 10.298], [2.39, 7.8, 9.867], [6.143, 5.694, 11.682], [7.817, 4.798, 7.92], [0.161, 4.207, 12.012], [1.522, 1.25, 6.17], [5.402, 3.393, 7.664], [4.64, 0.647, 6.301], [5.13, 0.864, 15.394], [2.52, 8.545, 5.35], [4.057, 4.506, 9.712], [1.077, 5.396, 6.65], [4.497, 0.509, 9.418], [9.558, 6.74, 7.882], [8.636, 4.002, 6.764], [9.566, 0.931, 9.306], [2.986, 7.67, 11.374], [3.071, 0.876, 6.056], [10.462, 2.067, 8.523], [4.252, 1.605, 12.987], [4.148, 8.606, 11.905], [7.634, 6.894, 9.601], [4.598, 3.931, 12.013], [9.643, 5.399, 11.574], [10.283, 1.572, 11.75], [0.13, 8.199, 12.058], [5.563, 1.226, 13.85], [1.106, 8.886, 6.067], [8.528, 5.632, 12.7], [4.436, 5.568, 5.669], [0.708, 10.421, 5.607], [0.679, 2.927, 9.705], [4.964, 9.688, 5.667], [10.241, 6.297, 6.462], [1.336, 2.779, 5.564], [6.62, 9.941, 11.506], [4.55, 5.369, 11.022], [8.007, 0.234, 11.329], [3.814, 2.532, 11.726], [9.544, 0.419, 10.866], [3.274, 6.107, 11.755], [9.205, 4.938, 10.065], [2.011, 4.146, 6.196], [5.592, 4.384, 15.737], [1.316, 8.785, 7.694], [4.153, 4.334, 8.148], [2.206, 2.624, 11.868], [5.995, 3.208, 6.139], [0.04, 7.7, 5.684], [4.352, 5.691, 7.289], [10.329, 6.84, 11.261], [6.096, 10.346, 13.042], [7.597, 3.036, 6.034], [9.241, 5.176, 5.795], [3.109, 10.18, 9.297], [0.71, 2.856, 11.318], [6.453, 7.004, 10.683], [9.753, 3.099, 7.505], [4.998, 6.808, 10.03], [5.626, 4.54, 5.274], [3.855, 8.33, 7.589], [4.02, 8.399, 5.959], [4.667, 7.1, 5.223], [5.421, 1.825, 5.535], [1.115, 1.322, 7.715], [5.69, 10.268, 10.244], [2.792, 3.655, 7.55], [5.012, 0.698, 7.885], [2.661, 8.774, 8.611], [3.067, 4.83, 5.155], [6.824, 8.314, 11.634], [8.626, 5.834, 8.85], [5.861, 5.529, 20.226], [0.501, 0.213, 18.024], [2.283, 2.063, 23.844], [2.566, 8.55, 19.636], [4.195, 9.785, 19.713], [0.558, 3.22, 15.203], [7.532, 8.461, 23.417], [2.281, 5.875, 22.322], [0.532, 8.462, 23.42], [0.533, 3.21, 23.419], [7.533, 6.988, 22.029], [9.351, 0.233, 20.228], [0.532, 9.712, 21.835], [3.824, 6.024, 17.94], [0.533, 1.739, 22.029], [5.783, 7.316, 23.843], [0.533, 4.462, 21.837], [9.55, 3.857, 16.514], [9.28, 9.755, 23.79], [6.972, 0.315, 17.51], [2.236, 5.769, 20.088], [2.121, 0.544, 20.162], [9.281, 2.063, 23.843], [9.301, 5.401, 20.12], [4.033, 8.461, 23.42], [7.531, 1.738, 22.029], [7.436, 0.233, 19.508], [5.782, 5.874, 22.321], [0.295, 2.966, 18.294], [5.562, 3.635, 18.549], [8.54, 4.89, 15.216], [2.327, 8.523, 16.896], [2.282, 7.314, 23.845], [8.382, 8.922, 18.308], [5.781, 0.625, 22.319], [9.282, 7.314, 23.845], [5.642, 0.646, 20.286], [3.734, 0.488, 18.165], [4.03, 4.46, 21.838], [0.523, 9.666, 19.745], [7.532, 9.712, 21.833], [2.041, 7.123, 18.347], [4.03, 9.711, 21.836], [0.234, 0.21, 14.98], [2.28, 9.756, 23.793], [2.281, 0.626, 22.32], [0.532, 6.989, 22.03], [9.282, 0.626, 22.318], [5.782, 2.065, 23.844], [5.781, 4.506, 23.795], [3.096, 9.573, 14.518], [2.595, 3.316, 19.392], [7.532, 3.21, 23.42], [4.032, 1.738, 22.03], [5.161, 8.663, 16.3], [4.032, 6.987, 22.033], [7.53, 4.462, 21.836], [2.279, 4.505, 23.796], [1.944, 1.656, 18.434], [9.282, 5.875, 22.32], [9.125, 6.876, 18.055], [7.708, 2.261, 19.302], [5.792, 8.972, 18.882], [3.706, 10.078, 16.298], [4.152, 4.703, 19.51], [9.282, 4.504, 23.793], [7.74, 9.093, 15.65], [7.394, 4.18, 19.625], [5.782, 9.756, 23.792], [0.646, 4.468, 19.618], [5.131, 6.234, 16.186], [4.032, 3.21, 23.421], [1.734, 8.114, 12.395], [6.655, 2.374, 14.032], [4.953, 8.345, 13.818], [6.758, 8.827, 17.238], [8.477, 7.118, 14.709], [7.018, 6.994, 17.188], [6.738, 4.565, 13.664], [10.268, 9.489, 11.145], [0.156, 7.827, 19.093], [1.094, 1.628, 15.268], [8.568, 2.185, 16.395], [3.602, 6.842, 14.986], [0.557, 5.606, 17.94], [10.076, 8.169, 13.578], [2.446, 1.461, 16.324], [6.352, 2.458, 16.701], [9.951, 7.363, 16.344], [8.339, 4.793, 17.93], [6.274, 6.675, 14.45], [9.135, 10.478, 16.579], [1.639, 8.028, 14.817]]}, "structure_after_r2SCAN": {"cell_angstrom": [10.5, 10.5, 29.0], "elements": "O O O O O Si O Si O O O O Si O Si O Si O Si O O O O Si O Si Si Si O Si O O O Si O Si Si O Si Si O O Si O O Si O Si O O O O O O O Si Si O O O O Si O O O O O O Si O O Si O O O O Hf O Hf Hf Hf Hf O O O O O O O Hf O O O O O O Hf O Hf Hf O O O O O O Hf O O O O Hf O Hf O O O Hf O Hf O O O O Hf O O O O O Hf Hf Hf O O Hf Hf O O Hf O Hf Hf Hf O O Dy Ge Dy O Dy O O Ge O O O O O Dy O O O Dy Dy", "tags": "111010001010100110011111111010010001111111010010001100111010000001000010112111222221212221211121221211112122112121212222221122122212111112112112111111111111111111111", "positions_angstrom": [[4.2, 1.839, 10.269], [2.398, 7.747, 9.821], [6.186, 5.679, 11.614], [7.817, 4.798, 7.92], [0.248, 4.318, 11.952], [1.522, 1.25, 6.17], [5.402, 3.393, 7.664], [4.64, 0.647, 6.301], [5.156, 0.848, 15.307], [2.52, 8.545, 5.35], [4.048, 4.496, 9.709], [1.077, 5.396, 6.65], [4.514, 0.499, 9.413], [9.558, 6.74, 7.882], [8.636, 4.002, 6.764], [9.556, 0.965, 9.322], [3.018, 7.64, 11.313], [3.071, 0.876, 6.056], [10.462, 2.067, 8.523], [4.251, 1.589, 12.936], [4.156, 8.622, 11.793], [7.646, 6.914, 9.57], [4.66, 3.911, 11.978], [9.682, 5.466, 11.507], [10.284, 1.669, 11.75], [0.171, 8.236, 11.982], [5.575, 1.209, 13.773], [1.106, 8.886, 6.067], [8.567, 5.692, 12.623], [4.436, 5.568, 5.669], [0.708, 10.421, 5.607], [0.698, 2.946, 9.68], [4.964, 9.688, 5.667], [10.241, 6.297, 6.462], [1.336, 2.779, 5.564], [6.662, 9.942, 11.466], [4.59, 5.351, 10.996], [8.072, 0.208, 11.367], [3.833, 2.537, 11.692], [9.588, 0.472, 10.882], [3.337, 6.097, 11.748], [9.204, 4.926, 10.045], [2.011, 4.146, 6.196], [5.646, 4.356, 15.597], [1.316, 8.785, 7.694], [4.153, 4.334, 8.148], [2.23, 2.679, 11.845], [5.995, 3.208, 6.139], [0.04, 7.7, 5.684], [4.352, 5.691, 7.289], [10.297, 6.925, 11.127], [6.093, 10.33, 12.979], [7.597, 3.036, 6.034], [9.241, 5.176, 5.795], [3.128, 10.159, 9.322], [0.738, 2.928, 11.29], [6.461, 7.006, 10.636], [9.753, 3.099, 7.505], [5.01, 6.793, 9.984], [5.626, 4.54, 5.274], [3.855, 8.33, 7.589], [4.02, 8.399, 5.959], [4.667, 7.1, 5.223], [5.421, 1.825, 5.535], [1.115, 1.322, 7.715], [5.763, 10.301, 10.196], [2.792, 3.655, 7.55], [5.012, 0.698, 7.885], [2.661, 8.774, 8.611], [3.067, 4.83, 5.155], [6.821, 8.309, 11.599], [8.626, 5.834, 8.85], [5.938, 5.531, 20.018], [0.58, 0.197, 17.809], [2.366, 2.059, 23.634], [2.641, 8.558, 19.454], [4.274, 9.792, 19.511], [0.634, 3.267, 15.013], [7.616, 8.456, 23.207], [2.364, 5.87, 22.111], [0.615, 8.457, 23.209], [0.616, 3.206, 23.209], [7.616, 6.983, 21.819], [9.436, 0.237, 20.019], [0.615, 9.708, 21.624], [3.9, 6.016, 17.778], [0.616, 1.735, 21.819], [5.866, 7.311, 23.633], [0.616, 4.458, 21.626], [9.613, 3.833, 16.338], [9.363, 9.75, 23.58], [7.051, 0.301, 17.325], [2.315, 5.757, 19.91], [2.186, 0.562, 19.953], [9.364, 2.059, 23.632], [9.378, 5.418, 19.916], [4.116, 8.456, 23.21], [7.614, 1.734, 21.818], [7.526, 0.243, 19.304], [5.865, 5.87, 22.111], [0.35, 2.951, 18.104], [5.628, 3.616, 18.368], [8.556, 4.837, 15.056], [2.364, 8.489, 16.74], [2.365, 7.31, 23.635], [8.45, 8.906, 18.118], [5.864, 0.621, 22.108], [9.365, 7.309, 23.634], [5.727, 0.643, 20.076], [3.8, 0.489, 17.965], [4.113, 4.456, 21.628], [0.61, 9.671, 19.537], [7.615, 9.707, 21.623], [2.113, 7.104, 18.203], [4.113, 9.706, 21.626], [0.262, 0.255, 14.757], [2.363, 9.751, 23.583], [2.364, 0.621, 22.109], [0.616, 6.984, 21.82], [9.365, 0.621, 22.108], [5.865, 2.06, 23.634], [5.864, 4.502, 23.585], [3.111, 9.504, 14.363], [2.661, 3.318, 19.159], [7.615, 3.206, 23.209], [4.115, 1.734, 21.82], [5.204, 8.657, 16.127], [4.115, 6.982, 21.823], [7.613, 4.457, 21.626], [2.362, 4.501, 23.586], [2.008, 1.65, 18.212], [9.365, 5.87, 22.11], [9.195, 6.87, 17.898], [7.778, 2.266, 19.088], [5.837, 8.94, 18.688], [3.712, 10.036, 16.128], [4.229, 4.686, 19.324], [9.365, 4.499, 23.582], [7.782, 9.072, 15.471], [7.468, 4.183, 19.423], [5.866, 9.752, 23.582], [0.73, 4.446, 19.416], [5.196, 6.2, 16.047], [4.115, 3.205, 23.21], [1.76, 8.042, 12.33], [6.684, 2.342, 13.939], [4.992, 8.304, 13.7], [6.818, 8.818, 17.056], [8.513, 7.091, 14.582], [7.084, 6.98, 17.015], [6.794, 4.534, 13.568], [10.393, 9.582, 11.125], [0.232, 7.827, 18.908], [1.138, 1.661, 15.036], [8.65, 2.159, 16.217], [3.657, 6.796, 14.859], [0.653, 5.589, 17.77], [10.106, 8.177, 13.489], [2.482, 1.451, 16.104], [6.428, 2.421, 16.547], [10.028, 7.301, 16.18], [8.412, 4.786, 17.742], [6.314, 6.64, 14.322], [9.202, 10.462, 16.36], [1.687, 7.911, 14.702]]}, "notes_on_the_results": {"known_limit": "Where our DFT code holds a lanthanide's 4f shell in the core, it uses pslibrary's PAW files with an added f projector. That projector was set by agreement with VASP, so a repeat in VASP isn't wholly independent. "}, "run_times": ["melt and quench of 2 cells with the learned potential PET-MAD, 64 runs (165 atoms): 2,456 to 5,057 s each on 4 vCPUs (AMD EPYC, Intel Xeon).", "r²SCAN relaxation in our DFT code, 128 runs (165 atoms): 150 to 1,393 s each on 16 vCPUs (AMD EPYC, Intel Xeon).", "HSE06 single point in our DFT code, 3 runs (165 atoms): 461 to 1,679 s each on 16 vCPUs (AMD EPYC, Intel Xeon)."]}